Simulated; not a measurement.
{"formula": "Bi3SbTe6", "space_group": "R-3m", "property": "band gap under pressure", "method": {"name": "r²SCAN+rVV10, from cells of slightly less and more volume with the shape and atoms relaxed, at 0 K", "program": "dft", "known_error": "In our tests of r²SCAN on nine mostly stiff crystals without moments, the gap's dE/d ln V was on average 1.0 eV from the measured one and its dE/dP 7 meV per GPa, though a soft crystal's error per GPa can be many times that."}, "notes": ["Its molecules, chains or layers are only weakly bound to one another, so the modulus, and any slope per GPa, is rough.", "The remaining notes are on the crystal's structure and ground state.", "The ground state's band edges weren't searched for again with spin–orbit coupling, so its gap with that may be too wide. The ground state's two gaps alone don't show whether spin–orbit coupling has inverted the bands.", "Without spin–orbit coupling, the gap in r²SCAN+rVV10 of a compound of Pb, Bi or Po can be far wider than the real one, as it is in PbTe and Bi₂Te₃.", "With spin–orbit coupling a gap in r²SCAN+rVV10 is usually too narrow, unless the bands are inverted, so it needn't be nearer the real one than the gap without."], "caution": "Some of these results are doubtful; see the notes after them.", "structure": {"cell": {"a": 8.737, "c": 31.327}, "sites": [["Bi", "18h", 0.1659, 0.8341, 0.7316], ["Sb", "6c", 0, 0, 0.3972], ["Te", "3a", 0, 0, 0], ["Te", "6c", 0, 0, 0.2126], ["Te", "9e", 0.5, 0, 0], ["Te", "18h", 0.162, 0.838, 0.5481]], "relaxed_in": "r²SCAN+rVV10", "starting_structure": "an ordered model of a disordered alloy, made by putting other elements into a structure from the Materials Project or the Crystallography Open Database and relaxing it with the learned potential PET-OMat"}, "values": {"gap_slope_with_pressure_meV_per_GPa": -130, "gap_slope_with_log_volume_eV": 3.61, "least_direct_gap_slope_with_log_volume_eV": 3.61, "hydrostatic_bulk_modulus_GPa": 27.7}, "ground_state": {"method": "r²SCAN+rVV10", "program": "dft", "energy_above_hull_meV_per_atom": 0, "band_gap_eV": 0.56, "band_gap_with_spin_orbit_eV": 0.15, "magnetic_order": "none"}, "notes_on_the_results": {"notes": ["With 2% less and more volume (steps of 0.02 in ln V), and the shape and atoms relaxed, the pressure changes by +0.61 and −0.50 GPa, which is a bulk modulus of 27.7 GPa. Each 1% of volume changes a by 0.17% and c by 0.65%.", "The r²SCAN+rVV10 gap changes by −72 meV when squeezed and by +73 meV when stretched, so dE/d ln V is 3.61 eV and dE/dP is −130.3 meV per GPa.", "The gap stays direct, so the least direct gap has nearly the same slope.", "Spin–orbit coupling more than halves the gap in r²SCAN+rVV10, so these values, which leave it out, may be far off."]}, "run_times": {"this_property": ["r²SCAN+rVV10 relaxation in a fixed cell, 7 runs (20 atoms, 108 k-points): from 10 s (1 step) to 30 s (5 steps) on 16 vCPUs (AMD EPYC), summing to 2.7 min.", "r²SCAN+rVV10 single point with band energies, 3 runs (20 atoms, 36 k-points, bands at 14 k-points): 11 to 12 s each on 16 vCPUs (AMD EPYC), summing to 34 s.", "Together these used 52 vCPU-minutes."]}}